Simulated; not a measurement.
{"formula": "K2PmDyS4", "space_group": "P2/m", "property": "relaxed structure and formation energy", "method": {"name": "r²SCAN+rVV10", "program": "our DFT code"}, "notes": ["A learned potential took the relaxation's first steps, and DFT finished it. No distortion of lower symmetry was looked for, except any that an order of spins or orbitals brings, so the crystal may be unstable against one.", "The hull is built from a list of measured and predicted phases of these elements, in the same method. Most of those were relaxed by a learned potential and then loosely by DFT, which in a few left the potential's cell as it was.", "The density takes Pm's mass number as 145.", "A label such as K1 counts that element's sites, in the structure's order.", "The formation energy is relative to bcc K, double hcp Pm, hcp Dy (taken without spin, though weak 5d moments would lower that metal by about 20 meV per atom in r²SCAN with 4f frozen) and orthorhombic S₈.", "Our list of phases has no other structure of this formula, so none was compared.", "Pm and Dy are calculated as trivalent, with their 4f electrons held in the core, so those moments and levels are left out. Their PAW files are pslibrary's, regenerated with an added f projector that was set by agreement with VASP.", "Holding 4f in the core leaves false steps in formation energy from one lanthanide to the next. The energy above the hull mostly cancels these steps. A frozen 4f shell overstates the lanthanides' contraction. In our r²SCAN tests against measured cells, insulators' volumes were typically 2% too large with Pr or Nd and 1 to 2% too small with Dy to Tm, against 0.5% too large with Y, La or Lu.", "Promethium has no stable isotope, so this crystal is radioactive.", "The gap in r²SCAN+rVV10 is usually too narrow, but the 4f levels that are left out, above all Pr's and Tb's, can really lie inside a wide gap, and make the real one narrower still."], "values": {"formation_energy_eV_per_atom": -2.181, "energy_above_hull_meV_per_atom": 4, "band_gap_eV": 2.55, "gap_is_direct": true, "least_direct_gap_eV": 2.55, "density_g_per_cm3": 4.07, "volume_Å3_per_atom": 26.2, "magnetic_order_without_4f_moments": "none", "dimensions_of_bonding": 3, "is_polar": false, "nearest_neighbours_Å": {"Dy–S": 2.76, "Pm–S": 2.82, "K–S": 3.15}, "neighbours": {"K1": "6 S at 3.20 Å [KS₆ octahedron, angles 79 to 101°]", "K2": "6 S at 3.15 Å [KS₆ octahedron, angles 79 to 101°]", "Pm": "6 S (4 at 2.82 and 2 at 2.83 Å) [PmS₆ octahedron, angles 85 to 95°]", "Dy": "6 S (2 at 2.76 and 4 at 2.77 Å) [DyS₆ octahedron, angles 85 to 95°]", "S1": "1 Dy at 2.76 Å, 2 Pm at 2.82 Å and 3 K (2 at 3.15 and 1 at 3.20 Å)", "S2": "2 Dy at 2.77 Å, 1 Pm at 2.83 Å and 3 K (1 at 3.15 and 2 at 3.20 Å)"}, "lowest_mixture_of_other_formulas": [{"formula": "KDyS2", "space_group": "R-3m", "share_of_atoms": 0.5, "formation_energy_eV_per_atom": -2.206, "structure_is_from": "the Materials Project"}, {"formula": "KPmS2", "space_group": "R-3m", "share_of_atoms": 0.5, "formation_energy_eV_per_atom": -2.164, "structure_is_by_analogy": true}], "energy_above_that_mixture_meV_per_atom": 4}, "structure": {"cell": {"a": 7.065, "b": 4.077, "c": 7.647, "beta": 107.93}, "sites": [["K", "1a", 0, 0, 0], ["K", "1e", 0.5, 0.5, 0], ["Pm", "1f", 0, 0.5, 0.5], ["Dy", "1g", 0.5, 0, 0.5], ["S", "2m", 0.2426, 0, 0.7083], ["S", "2n", 0.2711, 0.5, 0.2947]], "relaxed_in": "r²SCAN+rVV10", "before_relaxation": {"source": "a calculated one from the Alexandria database", "space_group": "P2/m", "cell": {"a": 7.118, "b": 4.109, "c": 7.753, "beta": 107.8}, "sites": [["K", "1a", 0, 0, 0], ["K", "1e", 0.5, 0.5, 0], ["Pm", "1f", 0, 0.5, 0.5], ["Dy", "1g", 0.5, 0, 0.5], ["S", "2m", 0.241, 0, 0.7052], ["S", "2n", 0.2716, 0.5, 0.2973]]}}, "notes_on_the_results": {"notes": ["Through its 6 S, Pm shares edges with 2 Pm and 4 Dy. Through its 6 S, Dy shares edges with 4 Pm and 2 Dy. That count leaves out K.", "No moments survive from a start with parallel spins.", "The band gap is direct, at Γ. The conduction bands are as low at the zone-boundary point k = (0.5, 0.5, −0.5), to within 0.01 eV. Here k is in the reciprocal axes of the conventional cell."], "on_the_method": {"known_error": "On compounds with a large volume per atom in our tests, it missed measured formation enthalpies by 0.06 eV per atom and volumes by 1.7% on average. Its competing phases and elements may have used any of our builds. Put on one zero, their energies agreed within 0.13 meV per atom in nine of ten, but about one magnetic run in fifty ended in another state."}}, "run_times": {"relaxation_and_ground_state": ["The learned potential PET-OMat, first guess at the structure, which DFT may not use (8 atoms): 10 s on 4 vCPUs (AMD EPYC).", "Our DFT code, r²SCAN+rVV10 single point, 2 runs (8 atoms): 11 s (48 k-points, spin-polarised) and 14 s (200 k-points) on 4 vCPUs (Intel Xeon).", "Our DFT code, r²SCAN+rVV10 relaxation (8 atoms, 48 k-points, 5 steps): 14 s on 4 vCPUs (Intel Xeon).", "Our DFT code, r²SCAN+rVV10 single point with band energies (8 atoms, 50 k-points, bands at 111 k-points): 11 s on 16 vCPUs (Intel Xeon).", "Our DFT code, r²SCAN+rVV10 single point with band energies (8 atoms, 50 k-points, bands at 21 k-points): 18 s on 4 vCPUs (Intel Xeon).", "Together these used 7.4 vCPU-minutes."]}}